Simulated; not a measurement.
{"formula": "CsLiMoBr6", "space_group": "C2", "property": "band gap", "method": {"name": "HSE06, without phonons or spin–orbit coupling", "program": "dft", "known_error": "In our one test on a magnet of a 4d or 5d metal HSE06's gap was about 2 eV wider than the measured one, and in 44 magnetic insulators of 3d metals it missed by 0.7 eV on average."}, "notes": ["An atomic sphere holds only a third to three quarters of a 4d or 5d ion's spin.", "Coordinates of k are in the reciprocal axes of the conventional cell.", "The remaining notes are on the crystal's structure and ground state.", "r²SCAN+U+rVV10 can choose the wrong magnetic order, or give one to a crystal that really has none.", "With a U, an order of the d orbitals can distort a crystal far more than it really does."], "caution": "The crystal's structure or ground state is in some doubt; see the notes after the results.", "structure": {"cell": {"a": 6.815, "b": 11.609, "c": 8.117, "beta": 91.17}, "sites": [["Cs", "2a", 0, 0, 0], ["Li", "2b", 0, 0.6744, 0.5], ["Mo", "2b", 0, 0.3313, 0.5], ["Br", "4c", 0.1402, 0.4952, 0.6792], ["Br", "4c", 0.1753, 0.1871, 0.6828], ["Br", "4c", 0.1965, 0.8232, 0.687]], "relaxed_in": "r²SCAN+U+rVV10 (U = 2.7 eV on Mo)", "starting_structure": "a calculated one from the Alexandria database"}, "values": {"band_gap_eV": 1.31, "gap_type": "direct", "valence_top_at": "zone-boundary point k = (0, 1, 0)", "conduction_bottom_at": "zone-boundary point k = (0, 1, 0)", "least_direct_gap_eV": 1.31, "sizes_of_the_largest_moments_within_atomic_spheres_μB": {"Mo": 1.52}}, "ground_state": {"method": "r²SCAN+U+rVV10", "program": "dft", "energy_above_hull_meV_per_atom": 94, "band_gap_eV": 0.9, "magnetic_order": "ferromagnetic", "kind_of_order_is_decided_in_this_method": false}, "notes_on_the_results": {"notes": ["Both edges belong to the majority spin.", "The remaining notes are on the crystal's structure and ground state.", "The crystal's relaxation began in space group P312 with 9 atoms in the primitive cell, and didn't keep that symmetry.", "The magnetic order is undecided, since the lowest states are too close to rank with confidence.", "The gap depends on the order: in r²SCAN+U+rVV10 and on the same k-points, another state, with opposed spins and no net moment, has a gap that is 0.08 eV wider.", "The gap in r²SCAN+U+rVV10 may be too narrow, but a U on Mo or W can also open a gap in a crystal that is really a metal."]}, "run_times": {"this_property": ["HSE06 single point with band energies, 2 runs (9 atoms, 3×3×3 k-mesh, bands at 8 k-points, spin-polarised): 47 to 52 s each on 16 vCPUs (Intel Xeon).", "PBEsol+U single point, 2 runs (9 atoms, 12 k-points, spin-polarised): 7 to 13 s each on 4 vCPUs (Intel Xeon).", "PBEsol+U search for the lowest filling of the orbitals (9 atoms, 12 k-points, spin-polarised, light settings): 63 s on 4 vCPUs (Intel Xeon).", "Together these used 32 vCPU-minutes."]}}